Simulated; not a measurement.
{"formula": "IrPd2Sn4", "space_group": "R-3m", "property": "orbital make-up of the electronic states", "method": {"name": "r²SCAN, with Löwdin's projections of the states", "program": "our DFT code", "known_error": "In our tests on 61 crystals, our DFT code and VASP agreed within 0.05 eV on a centre and 1 point on a share nine times in ten, but another choice of orbitals often changes a share by 10 to 60% of itself, and typically moves a centre by 0.1 eV, or by 0.3 for an early metal's d and 0.7 for a metal's p."}, "notes": ["Our DFT code projects the states on free atoms' orbitals, made orthogonal by Löwdin's method, and our own script averages over energy, so counts and shares are approximate.", "A shell's centre is the mean energy of the middle 80% of its filled states, over all its element's atoms, and its marks are the means around their 10% and 90% points. Its count includes its share of the bonds, so a formally empty shell has one too.", "Energies are from the Fermi level, and states are counted down to −12 eV, or −17 for Sn 5s and Sn 5p. A shell may have gaps between its marks, so its centre is a mean and needn't be a level. Weight in a distant band can pull a mark far out, and the centre too.", "Densities of states are of both spins, and are converged to about 5%, except beside narrow peaks and in dips. Those at the Fermi level are averaged over about 0.1 eV, so beside a steep edge they take in its tail.", "The rest of the states lies in shells that aren't named, such as most elements' outer s, or in no orbital, as between the atoms. Most metals' empty p shells aren't projected on, so their neighbours' counts and shares take in part of that weight.", "These states are calculated without spin–orbit coupling, which would split Ir 5d and Sn 5p."], "values": {"filled_shells": {"Ir 5d": {"electrons_per_atom": 8.2, "centre_eV": -2.57, "lower_mark_eV": -4.9, "upper_mark_eV": -1.1}, "Pd 4d": {"electrons_per_atom": 9.3, "centre_eV": -3.63, "lower_mark_eV": -5.2, "upper_mark_eV": -2.0}, "Sn 5s": {"electrons_per_atom": 1.5, "centre_eV": -7.42, "lower_mark_eV": -9.9, "upper_mark_eV": -1.9}, "Sn 5p": {"electrons_per_atom": 2.5, "centre_eV": -3.51, "lower_mark_eV": -7.4, "upper_mark_eV": -0.8}}, "states_at_the_fermi_level_per_eV_per_atom": 0.33, "mean_states_per_eV_per_atom_in_ranges_from_the_fermi_level": {"−1.5 to 0 eV": 0.51, "−0.3 to 0 eV": 0.33, "0 to 0.3 eV": 0.33, "0 to 1.5 eV": 0.39}, "shares_at_the_fermi_level_percent": {"Sn 5p": 49, "Ir 5d": 18, "Pd 4d": 16, "Sn 5s": 10, "the rest": 6}, "states_at_the_fermi_level_per_eV_per_atom_of_its_element": {"Ir 5d": 0.41, "Pd 4d": 0.19, "Sn 5s": 0.06, "Sn 5p": 0.28}}, "structure": {"cell": {"a": 4.214, "c": 28.644}, "sites": [["Ir", "3a", 0, 0, 0], ["Pd", "6c", 0, 0, 0.0966], ["Sn", "6c", 0, 0, 0.1986], ["Sn", "6c", 0, 0, 0.3759]], "relaxed_in": "r²SCAN", "starting_structure": "a calculated one from the Alexandria database"}, "ground_state": {"method": "r²SCAN", "program": "our DFT code", "energy_above_hull_meV_per_atom": 70, "magnetic_order": "none"}, "notes_on_the_results": {"notes": ["Within 1.5 eV of the Fermi level the density of states, per eV and atom and averaged over about 0.1 eV, is highest (0.75) at −1.40 eV. Within 1.5 eV of the Fermi level it is lowest (0.32) at +0.40 eV."]}, "run_times": {"this_property": ["Our DFT code, r²SCAN single point with density of states (7 atoms, 10×10×10 k-mesh, 18×18×18 k-mesh for the density of states): 25 s on 16 vCPUs (AMD EPYC)."]}}